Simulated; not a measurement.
{"formula": "AuSn5Te4", "space_group": "I4/mmm", "property": "plasma frequency and Fermi velocity", "method": {"name": "r²SCAN+rVV10", "program": "The DFT code and BoltzTraP2 26.3.1", "known_error": "In our tests on 28 metals, its plasma frequencies missed the measured ones by 13% in the median and were mostly too high, most of all in the magnets Fe and FeSn, at 1.7 and 2.6 times the measured."}, "notes": ["BoltzTraP2 interpolated the bands from 198 irreducible k-points. The sums over the Fermi surface are at 300 K, without spin–orbit coupling. The plasma frequency is Drude's, unscreened. All electrons are taken to have one mean free path λ, which isn't calculated. Correlations that make electrons heavier are left out."], "structure": {"cell": {"a": 4.362, "c": 30.919}, "sites": [["Au", "2a", 0, 0, 0], ["Sn", "2b", 0, 0, 0.5], ["Sn", "4e", 0, 0, 0.0892], ["Sn", "4e", 0, 0, 0.2981], ["Te", "4e", 0, 0, 0.1975], ["Te", "4e", 0, 0, 0.3984]], "relaxed_in": "r²SCAN+rVV10", "starting_structure": "a calculated one from the Alexandria database"}, "values": {"plasma_frequency_eV": 4.08, "rms_fermi_velocity_1e5_m_per_s": 8.0, "resistivity_times_mean_free_path_1e-16_ohm_m2": 25.7, "lowest_plasma_frequency_eV": 3.99, "highest_plasma_frequency_eV": 4.25, "resistivity_times_mean_free_path_along_best_axis_1e-16_ohm_m2": 22.1, "resistivity_times_mean_free_path_along_worst_axis_1e-16_ohm_m2": 27.9}, "ground_state": {"method": "r²SCAN+rVV10", "program": "dft", "energy_above_hull_meV_per_atom": 63, "magnetic_order": "none"}, "notes_on_the_results": {"notes": ["The plasma frequency is 3.99 eV in the ab plane and 4.25 along c, with a root mean square of 4.08. On their own k-mesh, these sums have 0.29 states per eV and atom at the Fermi level.", "The resistivity times λ is 27.9 × 10⁻¹⁶ Ω m² in the ab plane and 22.1 along c, with a harmonic mean of 25.7."]}, "run_times": {"this_property": ["r²SCAN+rVV10 single point with band energies, 5 runs (10 atoms, 243 k-points): from 7 s (bands at 35 k-points) to 29 s (bands at 320 k-points) on 16 vCPUs (AMD EPYC), summing to 97 s.", "BoltzTraP2, band interpolation and Boltzmann transport, 3 runs (10 atoms): from 6 s (6 bands, 35 irreducible k-points) to 7 s (6 bands, 198 irreducible k-points) on 4 vCPUs (AMD EPYC), summing to 20 s.", "Together these used 27 vCPU-minutes."]}}